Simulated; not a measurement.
{"formula": "Zr10Al6O", "space_group": "P-31m", "property": "surface energy and work function", "of": {"face": "(0 0 0 1)", "terminations": ["2 Zr, with Zr3Al3 at 1.39 Å beneath it as cut", "Zr3Al3, with Zr2O at 1.39 Å beneath it as cut"]}, "method": {"name": "r²SCAN on a slab", "program": "dft", "known_error": "In our r²SCAN tests on four faces of Fe and Ni, work functions were 0.25 to 1.0 eV too low, and Fe's mean surface energy matched measurement; other magnets' are untested."}, "notes": ["The slab was started in the crystal's magnetic order, and no other was tried at the face.", "The surface stress is rough: in our test on one face of a metal, it went from 0.8 to 1.9 N/m with the mesh and the thickness.", "The cut breaks 23.7 Zr–Zr (2.79 to 3.54 Å), 20.3 Zr–Al (2.88 to 3.11 Å) and 5.1 Al–Al (3.21 Å) bonds per nm², for the two new faces together.", "The slab's two sides differ, so its energy and stress are their means, and any pair of numbers is in the order of the terminations.", "The slab is bare and stoichiometric. A learned potential (PET-OMat) chose its cut and starting positions, from which r²SCAN relaxed it, with its middle held. A reconstruction may have been missed, and no other thickness was tried."], "caution": "The crystal's structure or ground state is in some doubt; see the notes after the results.", "structure": {"cell": {"a": 8.261, "c": 5.577}, "sites": [["Zr", "2c", "1/3", "2/3", 0], ["Zr", "2d", "1/3", "2/3", 0.5], ["Zr", "6k", 0.2329, 0, 0.2461], ["Al", "6k", 0.3987, 0, 0.746], ["O", "1a", 0, 0, 0]], "relaxed_in": "r²SCAN", "starting_structure": "a calculated one from the Materials Project", "slab": {"atoms": 34, "thickness_A": 11.2, "surface_cell": {"a": 8.26, "b": 8.26, "gamma": 120.0}}}, "values": {"mean_surface_energy_J_per_m2": 1.77, "work_function_eV": [3.06, 4.15], "mean_tensile_surface_stress_averaged_over_directions_N_per_m": 1.4, "outer_atoms_move_out_from_slab_middle_A": [{"Zr": -0.03}, {"Zr": -0.18, "Al": 0.04}]}, "ground_state": {"method": "r²SCAN", "program": "dft", "energy_above_hull_meV_per_atom": 42, "magnetic_order": "antiferromagnetic"}, "notes_on_the_results": {"notes": ["Another cut of this face gives 1.66 J/m².", "Another cut of this face gives 1.73 J/m².", "The remaining notes are on the crystal's structure and ground state.", "Another structure of this formula, one from the Materials Project in space group P-3m1, lies 12 meV per atom below the crystal.", "DFT often gives a metal weak moments that the real one lacks, so this one's may not be real."]}, "run_times": {"this_property": ["The learned potential PET-OMat, first guess at the structure, which DFT may not use (34 atoms): 10 s on 4 vCPUs (AMD EPYC).", "The learned potential PET-OMat, screening and relaxations of candidate slabs, 5 runs: from 11 s (at most 96 atoms) to 3.5 min (at most 165 atoms, 5 faces) on 16 vCPUs, summing to 8.6 min.", "r²SCAN relaxation in a fixed cell, 5 runs (spin-polarised, cell with vacuum): from 67 s (34 atoms, 25 k-points, 5 steps) to 30 min (102 atoms, 10 k-points, 7 steps) on 16 vCPUs (Intel Xeon), summing to 82 min.", "r²SCAN single point, 7 runs (spin-polarised): from 1.9 min (34 atoms, 49 k-points, cell with vacuum) to 31 min (102 atoms, 21 k-points, cell with vacuum) on 16 vCPUs, summing to 79 min.", "r²SCAN single point (34 atoms, 350 k-points, spin-polarised): 12 s on one H100 GPU.", "r²SCAN single point (34 atoms, 294 k-points, spin-polarised): 5.4 min on 4 vCPUs (Intel Xeon 6975P-C).", "Together these used 46 vCPU-hours and 12 s of an H100.", "These runs were for 5 cuts of its faces together."]}}